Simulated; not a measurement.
{"formula": "ThNF", "space_group": "R-3m", "property": "point defect", "of": {"defect": "F vacancy"}, "method": {"name": "HSE06 supercell at one k-point, with the atoms held where r²SCAN left them after a search in PBEsol, and corrected for its size", "program": "VASP 6.6.1, with our DFT code for the band gap and the permittivities, and pydefect 0.10.1 for the correction", "known_error": "Seven anion vacancies' levels were 0.5 eV from measured ones on average."}, "notes": ["Charges from +1 to −1 were calculated, in a supercell of 66 atoms whose images lie 10.6 Å apart. There, at one mean-value k-point, away from Γ, VASP relaxed six defect structures with PBEsol, and then, with r²SCAN, the best at each charge that the defect held. A relaxation stops, often at its first step in the second functional, once it is predicted to gain under 4 meV more in the first or 8 meV in the second, and that gain is counted. One that runs out of steps may have up to 50 meV left. The size correction (after Kumagai and Oba) uses a static permittivity of 16 to 20 by axis.", "The remaining notes are on the crystal's structure and ground state.", "The gap in r²SCAN is typically 20 to 30% too narrow, by our tests."], "caution": "Some of these results are doubtful; see the notes after them.", "values": {"host_band_gap_eV": 3.29, "stable_charges": [1, 0, -1], "transition_levels": [{"charges": "+1/0", "above_valence_band_eV": 2.1, "below_conduction_band_eV": 1.18}, {"charges": "0/-1", "above_valence_band_eV": 2.91, "below_conduction_band_eV": 0.38}]}, "structure": {"cell": {"a": 4.008, "c": 20.323}, "sites": [["Th", "6c", 0, 0, 0.2387], ["N", "6c", 0, 0, 0.1223], ["F", "6c", 0, 0, 0.3681]], "relaxed_in": "r²SCAN", "starting_structure": "a calculated one from the Materials Project"}, "ground_state": {"method": "r²SCAN", "program": "our DFT code", "energy_above_hull_meV_per_atom": 0, "magnetic_order": "none"}, "notes_on_the_results": {"notes": ["VASP then ran HSE06 on three of the defect's structures and on the perfect cell, with the atoms held. Those are the states that were stable in r²SCAN or might become so, and the hybrid hasn't tested any other charge. The valence-band top is the perfect cell's highest level, moved by r²SCAN's step from its k-point to the true top, and the gap of 3.3 eV is HSE06's by our DFT code. These values leave out spin–orbit coupling, which narrows the ground state's gap by 0.02 eV.", "As the Fermi level rises through the gap, the defect's charge goes from +1 to 0, then −1. (+1/0) lies 2.10 eV above the valence-band top and 1.18 eV below the conduction-band bottom. (0/−1) lies 2.91 eV above the valence-band top and 0.38 eV below the conduction-band bottom.", "Counting from the valence-band top, the study from r²SCAN's energies, in the same gap, has (+1/0) at 2.01 eV; (0/−1) at 2.88 eV.", "At a charge of +1, its 4 nearest Th (at first 2.62 Å away) move about 0.1 Å outwards, its 3 nearest F (at first 2.71 Å away) move about 0.15 Å inwards, and its 3 nearest N (at first 2.92 Å away) move about 0.1 Å inwards. At a charge of 0, with one unpaired electron and 80% of the atoms' spin on four Th, its 4 nearest Th (at first 2.62 Å away) move by under 0.05 Å on average, its 3 nearest F (at first 2.71 Å away) move about 0.05 Å inwards, and its 3 nearest N (at first 2.92 Å away) move by under 0.05 Å on average. At a charge of −1, its 4 nearest Th (at first 2.62 Å away) move about 0.05 Å inwards, its 3 nearest F (at first 2.71 Å away) move about 0.05 Å outwards, and its 3 nearest N (at first 2.92 Å away) move by under 0.05 Å on average.", "Much of the conduction-band bottom lies on Th, whose 5f levels r²SCAN misplaces, so the defect's levels are less sure than usual.", "HSE06 often makes so wide a gap too narrow, by a few tenths of an eV or, in the widest, by over 2 eV, so levels may lie further from one edge or both than is given, and one just inside the true gap may be missed."]}, "run_times": {"this_property": ["Our DFT code, r²SCAN single point (6 atoms, 108 k-points): 3 s on 4 vCPUs (AMD EPYC).", "Our DFT code, HSE06 single point with band energies (6 atoms, 108 k-points, bands at 1 k-point): 15 s on 16 vCPUs (Intel Xeon).", "Our DFT code, r²SCAN single point with band energies (6 atoms, 196 k-points, bands at 4 k-points): 8 s on 4 vCPUs (Intel Xeon).", "Our DFT code, r²SCAN DFPT Γ-point phonons, permittivity and Born charges with their ground state (6 atoms, 196 k-points, further k-points of its own for the field's response): 20 s on 16 vCPUs (Intel Xeon).", "pydefect, finite-size charge corrections, 7 runs: 1 to 3 s each on 4 vCPUs (AMD EPYC), summing to 12 s.", "Its runs, timed or not, include those on the perfect crystal, and the semilocal search for the defect's structures."]}}